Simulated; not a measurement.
{"formula": "CrTiNbO6", "space_group": "P4_2nm", "property": "altermagnetism and spin splitting", "method": {"name": "r²SCAN+U (U = 1 eV on Cr and 1.4 eV on Ti)", "program": "dft", "known_error": "Its classing of a given order agreed with a second analysis for all 137 antiferromagnets in our tests, so it is as sure as the calculated order and structure."}, "notes": ["These values belong to the calculated collinear order, which may well not be the real one, and another order would have others.", "In the calculated order, spins are opposed in half of the Cr–Cr pairs at 4.63 Å and in half at 5.56 Å. The real crystal's pattern can be another.", "The remaining notes are on the crystal's structure and ground state.", "In our tests on oxides, the gap in r²SCAN with a U missed measured ones by 0.5 eV on average, and was about as often too wide as too narrow.", "r²SCAN+U can choose the wrong magnetic order, or give one to a crystal that really has none."], "values": {"is_altermagnet": false, "largest_spin_moment_within_a_sphere_μB": 2.41, "best_other_order_less_best_altermagnet_meV_per_magnetic_atom": -1.3}, "structure": {"cell": {"a": 4.634, "c": 8.995}, "sites": [["Cr", "2a", 0, 0, 0], ["Ti", "2a", 0, 0, 0.3311], ["Nb", "2a", 0, 0, 0.667], ["O", "4c", 0.1943, 0.1943, 0.1685], ["O", "4c", 0.1951, 0.1951, 0.499], ["O", "4c", 0.1984, 0.1984, 0.8318]], "relaxed_in": "r²SCAN+U (U = 1 eV on Cr and 1.4 eV on Ti)", "starting_structure": "a calculated one from the Materials Project"}, "ground_state": {"method": "r²SCAN+U", "program": "dft", "energy_above_hull_meV_per_atom": 7, "magnetic_order": "antiferromagnetic"}, "notes_on_the_results": {"notes": ["It isn't an altermagnet, since a translation takes one spin's atoms to the other's, which makes the two spins' bands the same at every k-point. Of the orders that were searched, the best altermagnet lies 1.3 meV per Cr higher."]}}